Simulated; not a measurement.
{"formula": "C10H14Cl6N4Sn", "space_group": "P-1", "property": "orbital make-up of the electronic states", "method": {"name": "r²SCAN+rVV10, with Löwdin's projections of the states", "program": "our DFT code", "known_error": "In our tests on 61 crystals, our DFT code and VASP agreed within 0.05 eV on a centre and 1 point on a share nine times in ten, but another choice of orbitals often changes a share by 10 to 60% of itself, and typically moves a centre by 0.1 eV, or by 0.3 for an early metal's d and 0.7 for a metal's p."}, "notes": ["Our DFT code projects the states on free atoms' orbitals, made orthogonal by Löwdin's method, and our own script averages over energy, so counts and shares are approximate.", "A shell's centre is the mean energy of the middle 80% of its filled states, over all its element's atoms, and its marks are the means around their 10% and 90% points. Its count includes its share of the bonds, so a formally empty shell has one too.", "Energies are from the valence-band top, and states are counted down to −12 eV, or −17 for Sn 5s. A shell may have gaps between its marks, so its centre is a mean and needn't be a level. Weight in a distant band can pull a mark far out, and the centre too.", "The shares of the highest filled and the lowest empty state are means over any states that are degenerate with them. Those within 0.3 eV can differ, since a flatter band nearby can outweigh that state.", "The rest of the states lies in shells that aren't named, such as most elements' outer s, or in no orbital, as between the atoms.", "These states are calculated without spin–orbit coupling, which would split Sn 5p.", "The remaining notes are on the crystal's structure and ground state.", "In a crystal of molecules, the gap in r²SCAN+rVV10 was typically 35 to 45% narrower than by G₀W₀ in our tests."], "caution": "Some of these results are doubtful; see the notes after them.", "structure": {"cell": {"a": 7.003, "b": 8.198, "c": 8.203, "alpha": 90.01, "beta": 87.67, "gamma": 66.37}, "sites": [["Sn", "1a", 0, 0, 0], ["C", "2i", 0.1997, 0.5057, 0.5922], ["C", "2i", 0.2387, 0.4126, 0.7337], ["C", "2i", 0.3212, 0.4276, 0.4485], ["C", "2i", 0.482, 0.2554, 0.4596], ["C", "2i", 0.484, 0.8285, 0.3943], ["N", "2i", 0.2878, 0.5119, 0.3069], ["N", "2i", 0.3944, 0.2493, 0.739], ["H", "2i", 0.0772, 0.6386, 0.5921], ["H", "2i", 0.1497, 0.4645, 0.8467], ["H", "2i", 0.1816, 0.639, 0.2983], ["H", "2i", 0.3811, 0.4555, 0.2076], ["H", "2i", 0.3604, 0.958, 0.3771], ["H", "2i", 0.4179, 0.1833, 0.8464], ["H", "2i", 0.4186, 0.8083, 0.6462], ["Cl", "2i", 0.0457, 0.066, 0.7129], ["Cl", "2i", 0.2165, 0.1554, 0.0881], ["Cl", "2i", 0.3105, 0.7215, 0.9696]], "relaxed_in": "r²SCAN+rVV10", "starting_structure": "a measured one from the Crystallography Open Database"}, "values": {"filled_shells": {"Sn 5s": {"electrons_per_atom": 1.1, "centre_eV": -8.37, "lower_mark_eV": -15.1, "upper_mark_eV": -6.4}, "Sn 5p": {"electrons_per_atom": 1.1, "centre_eV": -3.65, "lower_mark_eV": -3.9, "upper_mark_eV": -3.4}, "C 2p": {"electrons_per_atom": 2.8, "centre_eV": -5.07, "lower_mark_eV": -9.9, "upper_mark_eV": -1.0}, "N 2p": {"electrons_per_atom": 3.8, "centre_eV": -5.89, "lower_mark_eV": -10.4, "upper_mark_eV": -0.4}, "H 1s": {"electrons_per_atom": 0.6, "centre_eV": -6.51, "lower_mark_eV": -10.3, "upper_mark_eV": -3.7}, "Cl 3p": {"electrons_per_atom": 5.5, "centre_eV": -1.8, "lower_mark_eV": -3.9, "upper_mark_eV": -1.0}}, "shares_within_0.3_eV_of_the_valence_band_top_percent": {"N 2p": 58, "C 2p": 37, "Cl 3p": 4, "the rest": 1}, "shares_within_0.3_eV_of_the_conduction_band_bottom_percent": {"Cl 3p": 47, "Sn 5s": 42, "C 2p": 1, "H 1s": 1, "the rest": 8}, "shares_of_the_highest_filled_state_percent": {"N 2p": 60, "C 2p": 33, "Cl 3p": 6, "the rest": 1}, "shares_of_the_lowest_empty_state_percent": {"Cl 3p": 45, "Sn 5s": 43, "H 1s": 2, "N 2p": 1, "the rest": 8}}, "ground_state": {"method": "r²SCAN+rVV10", "program": "our DFT code", "energy_above_hull_meV_per_atom": 147, "magnetic_order": "none"}, "notes_on_the_results": {"notes": ["What a shell has below the lowest energy that is counted, as in the 2s bands of N, O and F, is left out, so its count can be short. That limit may run through a band here, so the marks and centres of N 2p and H 1s may depend on it.", "The remaining notes are on the crystal's structure and ground state.", "Its volume ends 5% smaller than in the measured structure from which it began. The calculation leaves out thermal and zero-point expansion."]}, "run_times": {"this_property": ["Our DFT code, r²SCAN+rVV10 single point with density of states (35 atoms, 48 k-points, 504-point k-mesh for the density of states): 64 s on 16 vCPUs (AMD EPYC)."]}}